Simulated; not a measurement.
{"material": "amorphous SiO₂/largely crystalline HfO₂ with an oxide layer of 75% Ge and 25% Sr", "family": "dipole layers between amorphous silica and largely crystalline hafnia", "design": {"dopant": "Ge", "codopant": "Sr", "share": 25}, "added_cations_1e14_per_cm2": {"Ge": 5.44, "Sr": 1.81}, "method": "Learned potentials made this structure. NEP89 quenched the two films, and PET-MAD relaxed them, and then, with every mass set to 25 u, melted the middle of the stack at 5000 K, held it at 3200 K for 4.5 ps, cooled it to 1400 K in 9 ps and then to 100 K, and relaxed it. r²SCAN at 500 eV (PAW, Γ point, dipole correction) then relaxed it for up to 12 steps, towards 0.12 eV/Å. Atoms tagged 0 stayed where the potentials put them, and those tagged 2 moved as one body. The undoped stacks' and crystalline oxides' values were calculated beforehand in the DFT code, with the same PAW files. A threshold shift is the vacuum step of a blank, which is the same stack with a layer of HfO₂, less this stack's.", "check_against_measurements": "This method missed its check: for six elements, differences between mean shifts were 0.32 V off, where 0.25 was allowed and predicting no change gives 0.44. That supports a large change's direction, and not its size. The other quantities are unchecked. No measured shift was compared for Ge. Measured with Sr alone, in other stacks: the most negative of five caps of unknown dose (Kirsch et al., Applied Physics Letters, 2008), whose shifts were 0.25 to 0.6 V in size (Sivasubramani et al., VLSI Symposium 2007).", "limits": "There is no silicon channel, gate metal or fixed charge, and the layer was put at the interface by hand. The potentials have no explicit long-range electrostatics. PET-MAD's energies favour large dipoles more than r²SCAN's do, so it probably exaggerates differences between layers. The slab's free faces can set its gap. The melt's height is fixed by an assumed volume for each oxide, which the added thickness mostly repeats.", "note": "This is one small glass. Its step scatters from glass to glass by 0.6 to 1.2 V, depending on the layer, so only the mean of many is a prediction. A state's shares are as the DFT code divides it among the atoms, and another division would give other shares.", "zero_of_the_shifts": "The blank only adds HfO₂ to HfO₂, which should shift nothing, yet its vacuum step lies 0.26 ± 0.05 V from that of the stack with no layer, for an unknown cause. So the zero of these shifts is unsure by about that much, and those from the blank were mostly more negative than the measured ones.", "threshold_shift_of_all_cells_V": {"mean": -0.5, "standard_error": 0.07, "cells": 128, "mean_from_the_stack_with_no_layer": -0.235}, "r2SCAN": {"vacuum_step_hafnia_less_silica_eV": -1.102, "slab_gap_eV": 3.148, "highest_filled_state_shares": {"O": 0.94, "Si": 0.0, "Hf": 0.06, "Ge": 0.0, "Sr": 0.0}, "lowest_empty_state_shares": {"O": 0.56, "Si": 0.04, "Hf": 0.07, "Ge": 0.32, "Sr": 0.01}, "threshold_shift_V": -0.469, "largest_force_left_eV_per_angstrom": 0.487, "dopants": {"Ge": {"effective_coordination_number": 4.21, "oxygen_bond_angstrom": 1.782, "share_of_its_oxygens_on_Si": 0.41, "share_of_its_oxygens_on_Hf": 0.45}, "Sr": {"effective_coordination_number": 5.53, "oxygen_bond_angstrom": 2.488, "share_of_its_oxygens_on_Si": 0.23, "share_of_its_oxygens_on_Hf": 0.54}}, "Si_O_Si_bridges": 42, "oxygens_on_one_Si": 12, "O_O_bonds": 0}, "structure_from_the_learned_potentials": {"cell_angstrom": [10.5, 10.5, 29.0], "elements": "O Si Si O O Si Si O O Si O O O O O O Si Si O O O O O Si O O O O O Si O O Si Si Si O O O O O Si O Si O O Si O Si O O O O O O Si Si Si O Si O Si O O O O O Si Si Si O O O O O O O Hf O O Hf Hf O Hf O Hf O O Hf O O O Hf O O Hf O Hf O O Hf O O O O Hf O O O Hf Hf O O O Hf O Hf O Hf O O O Hf O Hf O Hf O O O Hf O O Hf O O Hf O Hf O O O Hf O O Ge O O O O Sr O Ge Ge O Ge O O Sr O O O O Ge Ge O O", "tags": "0111011010010010000011001111000001011000110100110100011000110100110110001221211212112121121222211112112222122112222121112112211212111221221121221111111111111111111111", "positions_angstrom": [[3.617, 1.126, 7.315], [10.363, 2.007, 11.657], [6.368, 1.327, 10.555], [7.614, 0.685, 9.797], [2.63, 7.328, 5.488], [10.3, 4.97, 11.68], [3.65, 0.973, 10.945], [6.095, 4.151, 5.725], [2.845, 6.169, 16.075], [1.507, 3.139, 6.111], [9.418, 0.23, 5.942], [1.665, 8.105, 9.854], [2.141, 4.634, 5.872], [0.182, 6.115, 5.934], [6.186, 2.872, 10.069], [10.441, 2.784, 5.779], [6.279, 2.517, 5.915], [1.749, 6.162, 6.264], [7.219, 9.412, 6.794], [8.988, 1.961, 7.865], [5.045, 0.488, 10.233], [0.516, 3.5, 11.567], [2.459, 2.173, 5.214], [8.832, 9.543, 6.895], [7.088, 3.907, 12.794], [3.341, 6.788, 13.374], [6.964, 6.542, 10.048], [1.585, 4.948, 14.38], [9.32, 8.074, 6.498], [2.61, 7.685, 8.584], [4.846, 8.746, 6.255], [6.202, 2.205, 7.514], [6.778, 5.261, 6.716], [2.26, 6.471, 14.533], [9.443, 6.507, 6.87], [10.09, 1.327, 10.225], [6.641, 1.316, 12.148], [1.699, 2.822, 7.706], [9.465, 6.393, 8.502], [7.808, 2.2, 5.464], [0.557, 7.7, 10.974], [5.926, 6.465, 13.559], [3.26, 8.761, 6.031], [9.442, 7.68, 10.64], [5.09, 1.649, 5.199], [9.194, 1.832, 6.24], [2.725, 1.601, 9.755], [4.773, 7.468, 12.984], [9.324, 9.931, 8.393], [9.067, 5.061, 10.632], [3.969, 6.852, 8.897], [2.619, 8.9, 7.509], [6.53, 4.688, 8.215], [0.893, 1.124, 12.552], [7.504, 2.341, 13.013], [3.077, 2.262, 8.342], [6.088, 8.315, 7.161], [6.265, 6.781, 6.671], [8.614, 6.449, 9.909], [9.716, 9.877, 15.523], [3.602, 1.123, 5.684], [3.834, 1.983, 12.128], [8.343, 5.433, 6.371], [1.749, 6.509, 7.872], [4.934, 7.553, 11.35], [0.887, 6.155, 11.424], [5.746, 3.326, 8.592], [9.032, 0.876, 9.075], [5.435, 7.243, 9.815], [5.972, 8.356, 8.794], [3.092, 10.142, 5.181], [4.138, 3.494, 8.442], [1.435, 4.796, 18.214], [0.278, 7.886, 21.795], [0.327, 9.637, 23.75], [9.313, 2.456, 20.026], [1.693, 9.636, 22.275], [4.652, 1.133, 15.17], [5.133, 3.825, 14.714], [6.942, 2.629, 22.294], [5.566, 7.768, 19.7], [5.53, 0.884, 21.805], [5.35, 0.69, 19.702], [0.868, 1.796, 18.018], [9.533, 4.38, 23.386], [3.712, 1.136, 18.563], [8.385, 9.633, 23.815], [7.736, 2.404, 18.481], [4.86, 8.92, 13.748], [8.053, 4.379, 22.007], [6.598, 0.581, 18.123], [6.942, 6.13, 22.293], [3.128, 9.634, 23.81], [8.387, 6.133, 23.815], [1.692, 2.635, 22.272], [6.758, 9.568, 20.172], [0.067, 7.864, 19.62], [3.807, 4.341, 19.04], [9.07, 0.843, 17.859], [6.945, 9.631, 22.289], [1.492, 9.73, 19.923], [2.447, 10.361, 14.205], [5.572, 2.629, 23.766], [5.526, 4.378, 21.807], [1.691, 6.136, 22.275], [2.808, 7.886, 21.991], [8.97, 3.958, 18.085], [8.056, 7.881, 22.002], [9.532, 7.882, 23.385], [10.305, 4.259, 19.648], [6.686, 6.245, 20.118], [5.527, 7.874, 21.807], [8.386, 2.629, 23.819], [9.534, 0.882, 23.384], [5.572, 6.127, 23.766], [10.446, 1.016, 16.356], [0.276, 4.384, 21.794], [2.853, 9.269, 18.273], [6.552, 2.4, 20.051], [7.681, 5.069, 15.29], [0.329, 2.635, 23.751], [2.653, 2.768, 18.426], [2.481, 3.292, 16.426], [4.275, 4.383, 23.388], [5.571, 9.631, 23.756], [0.304, 8.42, 16.311], [6.379, 2.977, 17.053], [2.81, 0.883, 21.989], [4.254, 9.462, 19.714], [4.275, 7.882, 23.388], [1.626, 6.254, 20.209], [6.599, 8.122, 18.012], [0.059, 0.897, 19.702], [2.806, 4.388, 21.991], [0.328, 6.133, 23.752], [7.913, 9.55, 18.436], [0.281, 0.889, 21.793], [4.276, 0.882, 23.386], [10.345, 2.682, 15.239], [1.474, 2.729, 20.149], [8.058, 0.881, 21.999], [9.587, 4.484, 14.921], [3.129, 2.634, 23.802], [3.129, 6.136, 23.807], [5.861, 2.38, 15.528], [7.341, 2.009, 14.608], [2.981, 10.043, 11.401], [9.43, 9.624, 19.829], [3.878, 9.245, 16.502], [7.827, 6.031, 17.831], [9.587, 6.122, 19.668], [1.74, 10.074, 12.593], [4.033, 9.955, 14.945], [9.326, 8.126, 17.74], [2.843, 5.772, 19.055], [10.483, 5.625, 16.261], [1.208, 7.666, 14.7], [2.685, 2.711, 13.926], [9.659, 5.174, 13.14], [3.81, 7.186, 18.738], [0.679, 8.764, 12.214], [1.336, 10.069, 16.919], [6.415, 4.89, 14.075], [1.659, 4.86, 16.366], [1.384, 7.808, 18.044], [9.042, 2.173, 12.577]]}, "structure_after_r2SCAN": {"cell_angstrom": [10.5, 10.5, 29.0], "elements": "O Si Si O O Si Si O O Si O O O O O O Si Si O O O O O Si O O O O O Si O O Si Si Si O O O O O Si O Si O O Si O Si O O O O O O Si Si Si O Si O Si O O O O O Si Si Si O O O O O O O Hf O O Hf Hf O Hf O Hf O O Hf O O O Hf O O Hf O Hf O O Hf O O O O Hf O O O Hf Hf O O O Hf O Hf O Hf O O O Hf O Hf O Hf O O O Hf O O Hf O O Hf O Hf O O O Hf O O Ge O O O O Sr O Ge Ge O Ge O O Sr O O O O Ge Ge O O", "tags": "0111011010010010000011001111000001011000110100110100011000110100110110001221211212112121121222211112112222122112222121112112211212111221221121221111111111111111111111", "positions_angstrom": [[3.617, 1.126, 7.315], [10.43, 2.053, 11.546], [6.398, 1.312, 10.567], [7.714, 0.726, 9.884], [2.63, 7.328, 5.488], [10.274, 4.942, 11.883], [3.726, 0.882, 10.866], [6.095, 4.151, 5.725], [2.866, 6.079, 15.995], [1.507, 3.139, 6.111], [9.418, 0.23, 5.942], [1.665, 8.014, 9.89], [2.141, 4.634, 5.872], [0.182, 6.115, 5.934], [6.18, 2.844, 10.055], [10.441, 2.784, 5.779], [6.279, 2.517, 5.915], [1.749, 6.162, 6.264], [7.219, 9.412, 6.794], [8.988, 1.961, 7.865], [5.132, 0.404, 10.176], [0.575, 3.549, 11.51], [2.459, 2.173, 5.214], [8.832, 9.543, 6.895], [7.059, 4.018, 12.575], [3.637, 6.831, 13.341], [6.974, 6.513, 10.018], [1.896, 4.971, 14.076], [9.32, 8.074, 6.498], [2.61, 7.685, 8.584], [4.846, 8.746, 6.255], [6.202, 2.205, 7.514], [6.778, 5.261, 6.716], [2.487, 6.467, 14.385], [9.443, 6.507, 6.87], [10.233, 1.348, 10.114], [6.633, 1.372, 12.17], [1.699, 2.822, 7.706], [9.465, 6.393, 8.502], [7.808, 2.2, 5.464], [0.529, 7.699, 11.02], [6.19, 6.662, 13.368], [3.26, 8.761, 6.031], [9.437, 7.705, 10.615], [5.09, 1.649, 5.199], [9.194, 1.832, 6.24], [2.764, 1.539, 9.726], [4.967, 7.621, 12.888], [9.324, 9.931, 8.393], [9.08, 5.123, 10.78], [3.969, 6.852, 8.897], [2.619, 8.9, 7.509], [6.53, 4.688, 8.215], [0.941, 1.162, 12.46], [7.554, 2.488, 12.853], [3.077, 2.262, 8.342], [6.088, 8.315, 7.161], [6.265, 6.781, 6.671], [8.634, 6.438, 9.933], [9.713, 9.59, 15.276], [3.602, 1.123, 5.684], [3.965, 1.903, 12.02], [8.343, 5.433, 6.371], [1.749, 6.509, 7.872], [4.992, 7.68, 11.265], [0.783, 6.219, 11.686], [5.746, 3.326, 8.592], [9.082, 0.881, 9.072], [5.457, 7.23, 9.781], [5.972, 8.356, 8.794], [3.092, 10.142, 5.181], [4.138, 3.494, 8.442], [1.237, 4.622, 17.808], [0.289, 7.804, 21.477], [0.338, 9.556, 23.432], [9.415, 2.428, 19.557], [1.704, 9.554, 21.957], [4.785, 1.247, 14.944], [5.138, 3.967, 14.5], [6.953, 2.547, 21.976], [5.546, 7.785, 19.41], [5.542, 0.802, 21.487], [5.483, 0.711, 19.381], [1.205, 1.363, 17.708], [9.544, 4.298, 23.068], [4.085, 1.55, 18.329], [8.397, 9.552, 23.497], [7.866, 2.281, 18.113], [5.0, 9.084, 13.616], [8.064, 4.297, 21.689], [6.751, 0.534, 17.774], [6.953, 6.048, 21.975], [3.14, 9.552, 23.491], [8.398, 6.051, 23.497], [1.704, 2.553, 21.954], [6.809, 9.494, 19.85], [-0.014, 7.685, 19.366], [3.634, 4.601, 18.5], [9.239, 0.698, 17.566], [6.956, 9.549, 21.971], [1.508, 9.554, 19.621], [2.49, 10.457, 14.126], [5.583, 2.547, 23.448], [5.537, 4.297, 21.489], [1.703, 6.054, 21.957], [2.819, 7.804, 21.673], [9.045, 3.848, 17.424], [8.067, 7.799, 21.684], [9.543, 7.8, 23.067], [10.379, 4.214, 19.354], [6.609, 6.216, 19.826], [5.538, 7.793, 21.488], [8.397, 2.547, 23.501], [9.545, 0.801, 23.066], [5.584, 6.046, 23.448], [10.614, 0.686, 16.078], [0.287, 4.303, 21.476], [2.84, 9.084, 18.007], [6.751, 2.339, 19.74], [7.56, 5.17, 15.21], [0.34, 2.553, 23.433], [2.704, 2.835, 18.126], [2.512, 3.198, 16.096], [4.286, 4.301, 23.069], [5.582, 9.55, 23.438], [0.213, 8.048, 15.99], [6.397, 3.065, 16.894], [2.821, 0.802, 21.671], [4.28, 9.577, 19.318], [4.286, 7.8, 23.069], [1.507, 6.065, 19.881], [6.594, 8.058, 17.712], [0.155, 0.775, 19.363], [2.817, 4.306, 21.673], [0.339, 6.051, 23.434], [7.97, 9.428, 18.122], [0.292, 0.807, 21.475], [4.287, 0.8, 23.068], [10.404, 2.458, 15.168], [1.488, 2.657, 19.81], [8.07, 0.8, 21.681], [9.32, 4.14, 15.201], [3.14, 2.553, 23.484], [3.14, 6.054, 23.488], [5.88, 2.565, 15.341], [7.494, 2.346, 14.507], [3.02, 9.985, 11.355], [9.462, 9.522, 19.538], [3.975, 9.398, 16.342], [7.592, 5.856, 17.677], [9.462, 5.961, 19.414], [1.764, 10.099, 12.526], [4.132, 10.09, 14.787], [9.324, 7.898, 17.545], [2.553, 5.966, 18.424], [10.532, 5.6, 15.836], [1.435, 7.656, 14.455], [2.7, 2.734, 13.658], [9.665, 4.776, 13.356], [3.773, 7.275, 18.516], [0.619, 8.87, 12.16], [1.294, 9.585, 16.678], [6.451, 5.027, 13.874], [1.649, 4.725, 15.953], [1.42, 7.387, 17.811], [9.04, 2.187, 12.345]]}, "run_times": ["melt and quench of 2 cells with the learned potential PET-MAD, 64 runs (166 atoms): 2,012 to 7,295 s each on 4 vCPUs (AMD EPYC, Intel Xeon).", "r²SCAN relaxation, 128 runs (166 atoms): 103 to 1,021 s each on 16 vCPUs (AMD EPYC, Intel Xeon).", "HSE06 single point, 4 runs (166 atoms): 735 to 802 s each on 16 vCPUs (AMD EPYC, Intel Xeon)."]}